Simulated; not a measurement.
{"material": "amorphous Al₀.₈Be₀.₂O₁.₄ on 4H-SiC", "family": "amorphous insulators on GaN and silicon carbide", "design": {"channel": "4H-SiC", "host": "Al", "guest": "Be", "share": 0.2, "nitrogen": 0}, "what": "one cell of amorphous Al₀.₈Be₀.₂O₁.₄", "formula": "Al44Be11O77", "method": "Quenched from the melt with the learned potential PET-MAD, which also gave the vibrations, and relaxed with its cell in r²SCAN (our DFT code). The gap with vibrations is from one snapshot, so its difference from the gap at rest is noisy. A gap is at Γ. It passes over one filled level for every 20 anions, and up to as many empty ones that are spread over fewer than ten atoms. Our DFT code is version 0.2.0, and VASP is version 6.6.1, in our patched build r10. PET-MAD gives forces in two ways, as the gradient of its energy and by a quicker direct prediction, which needn't agree with it. This cell was quenched with the gradient, and the glasses in the method's own check against measurements with the direct forces. The optical permittivity is from r²SCAN in VASP.", "check_against_measurements": {"summary": "Barriers for holes were compared with 18 photoemission values from three groups, mostly of simple oxides on GaN. A change of insulator within one group's values was 0.63 eV off, against 1.03 eV for predicting no change, but among the metal oxides alone it was hardly better than predicting no change. Barriers for electrons failed the same check (1.6 eV off, no better than no change), and oxynitrides, the interface's own dipole and the other properties are unchecked.", "properties": {"barrier for holes": {"bar": "missed, with an error in a change of 0.63 eV, where 0.5 was allowed and predicting no change gives 1.03", "least_change_taken_as_resolved": "0.65 eV"}}, "failed": {"barrier for electrons": "an error in a change of 1.63 eV, against a bar of 0.50 and 1.60 for predicting no change"}}, "known_limit": "Against 12 measured cases on GaN and SiC, ten of this method's conduction edges were within about 0.8 eV, as often high as low. MgO's was about 3 eV too low, and that of an oxide of Al and Ti 1.5 eV too high. So a change in the barrier for electrons between insulators was no better than predicting none.", "caveats": ["By our own rule, a cell is partly crystallised if its cations' strongest Bragg peak is over half a perfect crystal's. Glassy ones have 0.15 to 0.4 of it, and some lie between.", "The hybrid's gaps of these glasses can miss those of real films by about 2 eV either way. Silica's is 9.9 eV against a measured 8.9 (Afanas'ev and Stesmans, 2000), and MgO's barriers on GaN are 2.3 eV for holes and 0.1 for electrons, against a measured 1.2 and 2.8 (Supardan and colleagues, 2019)."], "quench_ps": 14.1, "partly_crystallised": false, "density_g_cm3": 2.812, "optical_permittivity_zz": 2.637, "gap_ev": {"r2scan": 4.464, "hse06": 5.543, "dielectric_dependent_pbe0": 7.587, "dielectric_dependent_pbe0_with_vibrations": 7.235}, "cations": {"Al": {"anions_around": 4.318, "median_bond_angstrom": 1.792}, "Be": {"anions_around": 3.636, "median_bond_angstrom": 1.634}}, "largest_force_left_ev_angstrom": 0.031, "structure_from_learned_potential": {"lattice_angstrom": [[11.38, 0.0, 0.0], [0.0, 11.38, 0.0], [0.0, 0.0, 11.38]], "sites_fractional": [["Al", 0.8412, 0.9109, 0.3209], ["O", 0.765, 0.2933, 0.2745], ["Al", 0.4765, 0.8761, 0.2523], ["O", 0.9844, 0.5666, 0.6349], ["O", 0.3269, 0.6112, 0.7201], ["O", 0.7541, 0.8093, 0.9224], ["Al", 0.2717, 0.0314, 0.401], ["O", 0.4691, 0.5649, 0.5115], ["O", 0.6657, 0.8637, 0.7164], ["Al", 0.6807, 0.3673, 0.9963], ["Be", 0.3242, 0.5752, 0.1857], ["O", 0.8242, 0.3845, 0.054], ["Al", 0.4566, 0.8835, 0.5132], ["Al", 0.771, 0.9394, 0.0033], ["Al", 0.9156, 0.3402, 0.7866], ["Al", 0.2309, 0.1273, 0.7432], ["Al", 0.7879, 0.3568, 0.5884], ["O", 0.1217, 0.3663, 0.5158], ["O", 0.9735, 0.2519, 0.2456], ["Be", 0.6064, 0.9935, 0.7183], ["O", 0.0534, 0.9442, 0.8679], ["Al", 0.9304, 0.4903, 0.016], ["Al", 0.5496, 0.3199, 0.2141], ["Al", 0.6625, 0.7884, 0.3829], ["Al", 0.6561, 0.7392, 0.8105], ["O", 0.661, 0.0047, 0.0791], ["O", 0.4236, 0.5393, 0.2742], ["Al", 0.0728, 0.516, 0.5253], ["O", 0.8648, 0.6281, 0.0507], ["O", 0.1444, 0.8462, 0.0732], ["O", 0.3415, 0.1421, 0.4804], ["Al", 0.8763, 0.3766, 0.2032], ["O", 0.8255, 0.4234, 0.4538], ["O", 0.1613, 0.9588, 0.4883], ["O", 0.9944, 0.9302, 0.2964], ["O", 0.3063, 0.8182, 0.903], ["O", 0.7816, 0.7732, 0.2601], ["O", 0.0111, 0.4611, 0.1462], ["O", 0.5235, 0.2394, 0.5668], ["Al", 0.2828, 0.3477, 0.2057], ["Al", 0.2102, 0.9428, 0.885], ["Al", 0.8869, 0.7541, 0.9712], ["Be", 0.0608, 0.0225, 0.3951], ["O", 0.9714, 0.7173, 0.8499], ["O", 0.1964, 0.4132, 0.3136], ["O", 0.1848, 0.6312, 0.2046], ["Al", 0.3366, 0.635, 0.5657], ["Al", 0.0953, 0.5228, 0.2635], ["O", 0.9829, 0.1353, 0.4485], ["O", 0.419, 0.5398, 0.9131], ["O", 0.4378, 0.9074, 0.1086], ["O", 0.9171, 0.885, 0.6581], ["O", 0.5769, 0.3845, 0.362], ["O", 0.1622, 0.0818, 0.303], ["O", 0.563, 0.4068, 0.0884], ["Al", 0.6559, 0.4914, 0.7534], ["Al", 0.7764, 0.9143, 0.6127], ["O", 0.7501, 0.2356, 0.4856], ["O", 0.5614, 0.0513, 0.8406], ["O", 0.8449, 0.0436, 0.9213], ["O", 0.3762, 0.1674, 0.7278], ["Be", 0.4564, 0.1344, 0.831], ["O", 0.6519, 0.4619, 0.5883], ["Be", 0.8071, 0.171, 0.9099], ["O", 0.614, 0.622, 0.1327], ["Al", 0.9171, 0.5956, 0.7647], ["Al", 0.28, 0.2209, 0.9775], ["Be", 0.4445, 0.5503, 0.7749], ["O", 0.547, 0.7239, 0.9319], ["Al", 0.8637, 0.1881, 0.3531], ["Be", 0.7142, 0.3495, 0.3888], ["O", 0.3799, 0.3794, 0.4703], ["O", 0.5836, 0.1825, 0.1516], ["Al", 0.8435, 0.5619, 0.3989], ["O", 0.0374, 0.0701, 0.0835], ["O", 0.6125, 0.9299, 0.3022], ["O", 0.814, 0.5245, 0.2513], ["O", 0.7089, 0.055, 0.6307], ["O", 0.7239, 0.6472, 0.4502], ["O", 0.9011, 0.8716, 0.0727], ["O", 0.6553, 0.4938, 0.9112], ["O", 0.9549, 0.4743, 0.8629], ["Be", 0.2398, 0.4156, 0.4519], ["O", 0.3854, 0.9279, 0.3725], ["Al", 0.2841, 0.4793, 0.9542], ["Al", 0.7615, 0.6451, 0.1719], ["Al", 0.0091, 0.8395, 0.7617], ["Al", 0.211, 0.7089, 0.074], ["O", 0.4042, 0.2767, 0.2631], ["O", 0.7662, 0.372, 0.7485], ["O", 0.1123, 0.1661, 0.6693], ["O", 0.7675, 0.6237, 0.7615], ["O", 0.5277, 0.7383, 0.3018], ["Al", 0.0314, 0.923, 0.1427], ["Al", 0.6347, 0.1338, 0.5209], ["O", 0.2999, 0.4607, 0.1055], ["Al", 0.433, 0.7958, 0.006], ["O", 0.2479, 0.9718, 0.7311], ["O", 0.7984, 0.06, 0.2889], ["Al", 0.4999, 0.3968, 0.588], ["O", 0.9322, 0.3082, 0.6368], ["O", 0.5642, 0.6347, 0.718], ["O", 0.5705, 0.7833, 0.5158], ["Al", 0.607, 0.6304, 0.559], ["Al", 0.2119, 0.8799, 0.6119], ["O", 0.146, 0.7761, 0.7138], ["O", 0.779, 0.8815, 0.4591], ["Al", 0.2433, 0.6973, 0.8146], ["O", 0.1925, 0.6156, 0.9403], ["O", 0.2132, 0.2364, 0.1203], ["Al", 0.5474, 0.5658, 0.999], ["O", 0.2004, 0.1035, 0.9044], ["O", 0.5699, 0.1375, 0.3763], ["O", 0.3666, 0.6857, 0.0987], ["Be", 0.4606, 0.4782, 0.3898], ["O", 0.0043, 0.5632, 0.3881], ["Al", 0.5773, 0.1181, 0.0017], ["Be", 0.423, 0.1327, 0.6014], ["O", 0.2426, 0.3452, 0.8999], ["Be", 0.5169, 0.6292, 0.2314], ["O", 0.9374, 0.2237, 0.884], ["Al", 0.6449, 0.0707, 0.2439], ["O", 0.6885, 0.2227, 0.9435], ["O", 0.2214, 0.559, 0.5004], ["Al", 0.4472, 0.2394, 0.4122], ["Al", 0.0444, 0.2369, 0.5573], ["O", 0.4955, 0.0097, 0.5958], ["O", 0.3341, 0.7948, 0.5637], ["O", 0.4947, 0.4279, 0.7359], ["Al", 0.0936, 0.1687, 0.1929], ["O", 0.4274, 0.1715, 0.9621], ["Al", 0.9993, 0.0815, 0.9283]]}, "structure_after_r2scan": {"lattice_angstrom": [[11.467, 0.346, -0.208], [0.346, 11.509, -0.134], [-0.208, -0.134, 11.284]], "sites_fractional": [["Al", 0.8386, 0.9093, 0.3247], ["O", 0.771, 0.2986, 0.2729], ["Al", 0.4764, 0.8785, 0.2545], ["O", 0.995, 0.5743, 0.6431], ["O", 0.3279, 0.6088, 0.7216], ["O", 0.7436, 0.8057, 0.9296], ["Al", 0.2707, 0.0313, 0.4017], ["O", 0.4708, 0.568, 0.5073], ["O", 0.6633, 0.8654, 0.7203], ["Al", 0.6829, 0.3701, 0.9959], ["Be", 0.3257, 0.5698, 0.1863], ["O", 0.828, 0.3853, 0.0509], ["Al", 0.4515, 0.8784, 0.5205], ["Al", 0.7629, 0.9409, 0.9987], ["Al", 0.9191, 0.3359, 0.791], ["Al", 0.2357, 0.1258, 0.7404], ["Al", 0.7941, 0.362, 0.5885], ["O", 0.1288, 0.369, 0.5184], ["O", 0.9747, 0.2476, 0.2394], ["Be", 0.5937, 0.9942, 0.7146], ["O", 0.0594, 0.9472, 0.8645], ["Al", 0.9296, 0.4878, 0.0194], ["Al", 0.5487, 0.3278, 0.2133], ["Al", 0.665, 0.7901, 0.3836], ["Al", 0.6528, 0.7392, 0.8102], ["O", 0.6556, 0.0085, 0.0775], ["O", 0.4308, 0.5437, 0.2721], ["Al", 0.0784, 0.519, 0.5314], ["O", 0.8645, 0.6282, 0.0527], ["O", 0.1339, 0.8358, 0.087], ["O", 0.3414, 0.1453, 0.4738], ["Al", 0.8791, 0.3763, 0.2033], ["O", 0.8308, 0.4253, 0.4543], ["O", 0.1643, 0.9617, 0.486], ["O", 0.9897, 0.9314, 0.3016], ["O", 0.2985, 0.816, 0.9044], ["O", 0.7837, 0.7717, 0.2614], ["O", 0.0122, 0.4577, 0.1511], ["O", 0.5252, 0.2363, 0.5674], ["Al", 0.2785, 0.344, 0.2043], ["Al", 0.2151, 0.9476, 0.8739], ["Al", 0.8822, 0.7523, 0.9752], ["Be", 0.061, 0.0242, 0.3935], ["O", 0.9719, 0.7206, 0.8555], ["O", 0.1986, 0.4117, 0.3158], ["O", 0.1859, 0.6237, 0.2068], ["Al", 0.3386, 0.6327, 0.5664], ["Al", 0.0962, 0.5244, 0.267], ["O", 0.9875, 0.143, 0.4454], ["O", 0.4137, 0.525, 0.9175], ["O", 0.4296, 0.9029, 0.1103], ["O", 0.9093, 0.8858, 0.6657], ["O", 0.5824, 0.3907, 0.3614], ["O", 0.1597, 0.0751, 0.2982], ["O", 0.5672, 0.4111, 0.0885], ["Al", 0.6602, 0.498, 0.7525], ["Al", 0.7678, 0.9109, 0.6164], ["O", 0.7557, 0.2419, 0.487], ["O", 0.5623, 0.0603, 0.8394], ["O", 0.8336, 0.039, 0.9156], ["O", 0.373, 0.174, 0.7239], ["Be", 0.4558, 0.1449, 0.8297], ["O", 0.6558, 0.4603, 0.5854], ["Be", 0.798, 0.1682, 0.8977], ["O", 0.6134, 0.623, 0.1311], ["Al", 0.9242, 0.5936, 0.7719], ["Al", 0.279, 0.2214, 0.9763], ["Be", 0.4274, 0.528, 0.7829], ["O", 0.5361, 0.7169, 0.9276], ["Al", 0.867, 0.1875, 0.3449], ["Be", 0.7193, 0.3566, 0.3868], ["O", 0.3866, 0.3822, 0.4683], ["O", 0.5881, 0.19, 0.153], ["Al", 0.8466, 0.5607, 0.3996], ["O", 0.0341, 0.065, 0.0814], ["O", 0.6116, 0.9319, 0.2974], ["O", 0.815, 0.5243, 0.2501], ["O", 0.6969, 0.052, 0.6264], ["O", 0.726, 0.6466, 0.4509], ["O", 0.8965, 0.8755, 0.0714], ["O", 0.6528, 0.4943, 0.9106], ["O", 0.9608, 0.4686, 0.8677], ["Be", 0.2447, 0.4163, 0.4543], ["O", 0.3858, 0.926, 0.3767], ["Al", 0.2793, 0.475, 0.9562], ["Al", 0.7599, 0.646, 0.1708], ["Al", 0.0082, 0.8366, 0.7652], ["Al", 0.206, 0.7036, 0.0791], ["O", 0.4083, 0.2814, 0.261], ["O", 0.77, 0.3709, 0.7499], ["O", 0.116, 0.1669, 0.6647], ["O", 0.7746, 0.6189, 0.7747], ["O", 0.5327, 0.741, 0.3003], ["Al", 0.0251, 0.9227, 0.1477], ["Al", 0.6472, 0.1459, 0.5164], ["O", 0.3001, 0.4541, 0.1076], ["Al", 0.4249, 0.7894, 0.0094], ["O", 0.2529, 0.9709, 0.725], ["O", 0.7946, 0.0602, 0.2933], ["Al", 0.5099, 0.3955, 0.5823], ["O", 0.941, 0.319, 0.6387], ["O", 0.5768, 0.6405, 0.7082], ["O", 0.5733, 0.7856, 0.5142], ["Al", 0.6077, 0.6328, 0.5529], ["Al", 0.2104, 0.8778, 0.6092], ["O", 0.146, 0.7796, 0.7114], ["O", 0.7779, 0.8793, 0.4608], ["Al", 0.2409, 0.6959, 0.8162], ["O", 0.1923, 0.6155, 0.9384], ["O", 0.2113, 0.2325, 0.1194], ["Al", 0.5439, 0.5647, 0.9981], ["O", 0.2169, 0.1009, 0.9013], ["O", 0.5723, 0.1398, 0.3757], ["O", 0.3628, 0.68, 0.0983], ["Be", 0.4657, 0.4814, 0.3875], ["O", 0.0051, 0.5644, 0.3919], ["Al", 0.5795, 0.1295, 0.0004], ["Be", 0.4235, 0.1309, 0.6005], ["O", 0.2342, 0.3451, 0.9], ["Be", 0.5181, 0.6318, 0.2302], ["O", 0.9288, 0.2119, 0.8787], ["Al", 0.6413, 0.0699, 0.2415], ["O", 0.686, 0.2266, 0.9428], ["O", 0.223, 0.5579, 0.5037], ["Al", 0.4443, 0.2356, 0.4105], ["Al", 0.0505, 0.2455, 0.5545], ["O", 0.4797, 0.0009, 0.6093], ["O", 0.3336, 0.7891, 0.5628], ["O", 0.503, 0.4305, 0.7306], ["Al", 0.0958, 0.1648, 0.1864], ["O", 0.4298, 0.1848, 0.9622], ["Al", 0.9839, 0.071, 0.9291]]}, "run_times": ["r²SCAN and HSE06 on the channel's crystal in our DFT code (8 atoms): 8 s on 16 vCPUs (Intel Xeon).", "melt and quench of the insulator on the channel with PET-MAD, 10 runs (300 atoms): 827 to 1,998 s each on 16 vCPUs (AMD EPYC, Intel Xeon).", "r²SCAN relaxation of the stack in our DFT code, 10 runs (396 atoms): 160 to 632 s each on 16 vCPUs (Intel Xeon).", "melt, quench and vibrations of the glass with PET-MAD, on its energy's gradient, 6 runs (132 atoms): 3,872 to 4,116 s each on 4 vCPUs (Intel Xeon).", "r²SCAN relaxation of the glass in our DFT code, 6 runs (132 atoms): 118 to 235 s each on 16 vCPUs (AMD EPYC).", "levels of the glass in our DFT code, once with HSE06 and twice with dielectric-dependent PBE0, 6 runs (132 atoms): 149 to 251 s each on 16 vCPUs (AMD EPYC, Intel Xeon)."]}